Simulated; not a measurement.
{"formula": "C22H14Br2F4N6O2Zn", "space_group": "C2", "property": "band gap", "method": {"name": "HSE06, without phonons or spin–orbit coupling, but for the values that name the coupling", "program": "dft", "known_error": ""}, "notes": ["HSE06's band edges were sought on its k-mesh, at points where the ground state's bands lie at or near their edges, and where its own levels pointed to a narrower gap. So a place that symmetry doesn't fix is usually taken from those bands, and is only rough.", "Coordinates of k are in the reciprocal axes of the conventional cell."], "values": {"band_gap_eV": 3.32, "gap_type": "indirect, but nearly direct", "valence_top_at": "near k = (0.28, 0.4, 0.22)", "conduction_bottom_at": "Γ", "least_direct_gap_eV": 3.35, "least_direct_gap_at": "near k = (0.31, 0.37, −0.22)", "band_gap_with_spin_orbit_eV": 3.31}, "structure": {"cell": {"a": 13.254, "b": 5.301, "c": 16.362, "beta": 98.96}, "sites": [["Zn", "2a", 0, -0.0304, 0], ["C", "4c", 0.0836, 0.4853, 0.8238], ["C", "4c", 0.0904, 0.4874, 0.1999], ["C", "4c", 0.0934, 0.3012, 0.1407], ["C", "4c", 0.0823, 0.2936, 0.8818], ["C", "4c", 0.1092, 0.6379, 0.5995], ["C", "4c", 0.1549, 0.8329, 0.5626], ["C", "4c", 0.163, 0.4486, 0.6455], ["C", "4c", 0.1869, 0.6035, 0.2443], ["C", "4c", 0.1843, 0.1541, 0.3812], ["C", "4c", 0.2304, 0.9586, 0.3429], ["C", "4c", 0.2389, 0.3386, 0.4279], ["O", "4c", 0.2281, 0.0357, 0.7667], ["N", "4c", 0.0059, 0.2058, 0.1003], ["N", "4c", -0.002, 0.5808, 0.7834], ["N", "4c", 0.1653, 0.7919, 0.2956], ["H", "4c", 0.0891, 0.8156, 0.2957], ["H", "4c", 0.1086, 0.9751, 0.5271], ["H", "4c", 0.124, 0.2989, 0.6727], ["H", "4c", 0.155, 0.5645, 0.8114], ["H", "4c", 0.1645, 0.2316, 0.1244], ["H", "4c", 0.1521, 0.2124, 0.9143], ["H", "4c", 0.1986, 0.4854, 0.4556], ["Br", "4c", 0.156, 0.7592, 0.0164], ["F", "4c", 0.0063, 0.6312, 0.5899], ["F", "4c", 0.0809, 0.1579, 0.3705]], "relaxed_in": "r²SCAN+rVV10", "starting_structure": "a measured one from the Crystallography Open Database"}, "ground_state": {"method": "r²SCAN+rVV10", "program": "dft", "energy_above_hull_meV_per_atom": 294, "band_gap_eV": 2.5, "magnetic_order": "none"}, "notes_on_the_results": {"notes": ["The gap with spin–orbit coupling is HSE06's, less the 0.01 eV that the coupling takes from the gap in r²SCAN on this structure.", "The remaining notes are on the crystal's structure and ground state.", "Its volume ends 9% smaller than in the measured structure from which it began. The calculation leaves out thermal and zero-point expansion."]}, "run_times": {"this_property": ["HSE06 single point with band energies (51 atoms, 25 k-points, bands at 7 k-points): 56 s on 32 vCPUs (Intel Xeon).", "r²SCAN single point, 2 runs (51 atoms): 13 s (80 k-points) and 15 s (25 k-points) on 16 vCPUs.", "r²SCAN single point with band energies, 2 runs (51 atoms, 25 k-points): 20 s (bands at 43 k-points) and 50 s (bands at 64 k-points) on 16 vCPUs.", "r²SCAN+SOC single point with band energies (51 atoms, 25 k-points, with a search for the band edges over many further k-points): 2.7 min on 16 vCPUs (Intel Xeon).", "Together these used 1.7 vCPU-hours.", "Of these, the runs added for a study of the band edges with spin–orbit coupling (methods run: r²SCAN, r²SCAN+SOC) used 70 vCPU-minutes.", "A calculation may also rest on runs that weren't added for it."]}}